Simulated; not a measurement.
{"formula": "Ba2CrZrO6", "space_group": "I4/mmm", "property": "relaxed structure and formation energy", "method": {"name": "r²SCAN+U (U = 1 eV on Cr)", "program": "dft", "known_error": "On oxides and halides with a U in our tests, it missed measured formation enthalpies by 0.03 eV per atom and volumes by 1% on average. Its competing phases and elements may have used any of our builds. Put on one zero, their energies agreed within 0.13 meV per atom in nine of ten, but about one magnetic run in fifty ended in another state."}, "notes": ["A learned potential took the relaxation's first steps, and DFT finished it. No distortion of lower symmetry was looked for, except any that an order of spins or orbitals brings, so the crystal may be unstable against one.", "The hull is built from a list of measured and predicted phases of these elements, in the same method. Most of those were relaxed by a learned potential and then loosely by DFT, which in a few left the potential's cell as it was.", "The energies of the metals with a U, and of O₂, F₂ and Cl₂, each have a shift that is fitted to measured formation enthalpies.", "A label such as O1 counts that element's sites, in the structure's order.", "The formation energy is relative to bcc Ba, Cr's fitted energy, ω-Zr (not its usual form) and O₂'s fitted energy.", "Our list of phases has no other structure of this formula, so none was compared.", "Its gap is called direct or indirect in the zone of the magnetic cell, which is twice as large as the crystal's primitive cell and folds its bands.", "r²SCAN+U can choose the wrong magnetic order, or give one to a crystal that really has none.", "With a U, an order of the d orbitals can distort a crystal far more than it really does."], "caution": "Some of these results are doubtful; see the notes after them.", "structure": {"cell": {"a": 5.701, "c": 8.201}, "sites": [["Ba", "4d", 0, 0.5, 0.25], ["Cr", "2a", 0, 0, 0], ["Zr", "2b", 0, 0, 0.5], ["O", "4e", 0, 0, 0.2454], ["O", "8h", 0.2379, 0.2379, 0]], "relaxed_in": "r²SCAN+U (U = 1 eV on Cr)", "before_relaxation": {"source": "a calculated one from the Alexandria database", "space_group": "Fm-3m", "cell": {"a": 8.235}, "sites": [["Ba", "8c", 0.25, 0.25, 0.25], ["Cr", "4a", 0, 0, 0], ["Zr", "4b", 0.5, 0.5, 0.5], ["O", "24e", 0.242, 0, 0]]}}, "values": {"formation_energy_eV_per_atom": -3.126, "energy_above_hull_meV_per_atom": 46, "band_gap_eV": 0.32, "gap_is_direct": true, "least_direct_gap_eV": 0.32, "density_g_per_cm3": 6.4, "volume_Å3_per_atom": 13.33, "magnetic_order": "antiferromagnetic", "kind_of_order_is_decided_in_this_method": true, "net_moment_μB_per_formula_unit": 0.0, "dimensions_of_bonding": 3, "is_polar": false, "nearest_neighbours_Å": {"Cr–O": 1.92, "Zr–O": 2.09, "Ba–O": 2.85}, "neighbours": {"Ba": "12 O (4 at 2.85 and 8 at 2.88 Å) [BaO₁₂ cuboctahedron]", "Cr": "6 O (4 at 1.92 and 2 at 2.01 Å) [CrO₆ octahedron]", "Zr": "6 O (2 at 2.09 and 4 at 2.11 Å) [ZrO₆ octahedron]", "O1": "1 Cr at 2.01 Å, 1 Zr at 2.09 Å (Cr–O–Zr 180°) and 4 Ba at 2.85 Å", "O2": "1 Cr at 1.92 Å, 1 Zr at 2.11 Å (Cr–O–Zr 180°) and 4 Ba at 2.88 Å"}, "shortest_distances_of_other_pairs_Å": {"Ba–Cr": 3.51, "Ba–Zr": 3.51}, "lowest_mixture_of_other_formulas": [{"formula": "BaZrO3", "space_group": "Pm-3m", "share_of_atoms": 0.5, "formation_energy_eV_per_atom": -3.685, "structure_is_from": "the Materials Project"}, {"formula": "Ba3Cr2O8", "space_group": "C2", "share_of_atoms": 0.325, "formation_energy_eV_per_atom": -2.686, "structure_is_from": "the Materials Project"}, {"formula": "BaCr2O4", "space_group": "Pmmn", "share_of_atoms": 0.175, "formation_energy_eV_per_atom": -2.611, "structure_is_from": "the Materials Project"}], "energy_above_that_mixture_meV_per_atom": 46}, "notes_on_the_results": {"notes": ["The crystal's structure is within 0.1 Å of space group Fm-3m.", "The crystal's relaxation began in space group Fm-3m with 10 atoms in the primitive cell, and didn't keep that symmetry.", "Through its 12 O, Ba shares faces with 6 Ba, 4 Cr and 4 Zr, and corners with 12 Ba. Through its 6 O, Cr shares faces with 8 Ba, and corners with 6 Zr. Through its 6 O, Zr shares faces with 8 Ba, and corners with 6 Cr.", "The pattern of the opposed spins is in doubt, since the order that was lowest in rougher runs seems to lack a change of structure by which the ground state gained.", "Against the structure on which the magnetic orders were first compared, the lowest one's relaxation strains the crystal by up to 1.2% and shifts atoms by up to 0.04 Å.", "Occupations of the d shells' natural orbitals, out of 1 for each spin, with U = 1 eV on Cr: Cr, majority 0.98 × 2, 0.43, 0.35, 0.34 and minority 0.33, 0.31, 0.20, 0.15 × 2.", "The electrons with a U may settle in several states, and this is the lowest that a search found in this cell. The orbitals with a U have less symmetry than the starting structure, and the atoms were free to follow.", "In our tests on oxides of tetravalent or pentavalent Cr, so narrow a gap in r²SCAN with a U was typically a quarter of HSE06's. So it may be several times too narrow, though the only one that we could set against measurement was too wide."]}, "run_times": {"relaxation_and_ground_state": ["The learned potential PET-OMat, first guess at the structure, which DFT may not use (10 atoms): 8 s on 4 vCPUs (AMD EPYC).", "r²SCAN+U single point, 21 runs: from 6 s (10 atoms, 4×4×4 k-mesh, spin-polarised) to 33 s (20 atoms, 54 k-points, spin-polarised, light settings) on 4 vCPUs (AMD EPYC), summing to 4.7 min.", "r²SCAN+U single point, 6 runs (20 atoms, spin-polarised): from 9 s (64 k-points, light settings) to 41 s (200 k-points) on 16 vCPUs (AMD EPYC), summing to 2.0 min.", "r²SCAN+U search for the lowest filling of the orbitals, 3 runs (spin-polarised, light settings): from 22 s (20 atoms, 8 k-points) to 90 s (10 atoms, 16 k-points) on 4 vCPUs (AMD EPYC), summing to 3.1 min.", "r²SCAN+U relaxation, 6 runs (spin-polarised): from 11 s (10 atoms, 7×7×7 k-mesh, 6 steps) to 61 s (20 atoms, 200 k-points, 6 steps) on 16 vCPUs (AMD EPYC), summing to 2.4 min.", "r²SCAN+U relaxation (10 atoms, 5×5×5 k-mesh, spin-polarised, 7 steps): 26 s on 4 vCPUs (AMD EPYC).", "r²SCAN+U single point (10 atoms, 75 k-points, spin-polarised): 12 s on 4 vCPUs (AMD EPYC).", "r²SCAN+U single point with band energies, 3 runs (20 atoms, 200 k-points, spin-polarised): from 34 s (bands at 6 k-points) to 38 s (bands at 79 k-points) on 16 vCPUs (AMD EPYC), summing to 1.8 min.", "Together these used 2.2 vCPU-hours."]}}